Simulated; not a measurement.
{"formula": "ErCl3", "space_group": "C2/m", "property": "a structure, formation energy and energy above competing phases from up to four learned potentials", "method": {"name": "a look by learned potentials, starting from the crystal as relaxed in r²SCAN+rVV10", "program": "UPET 0.3.1; MACE 0.3.16; ASE 3.30", "run_in": "the learned potential PET-OMat", "as_run": ["Learned potentials relaxed the crystal again, with its symmetry kept, so the structure and all values here come from their relaxations and not from DFT's. They give no moments and no gap. This is PET-OMat's structure."], "in_general": "Up to four learned potentials, and not DFT, relax the crystal, its elements and its likeliest competing phases: PET-MAD 1.6 and PET-OMATPES, which learned r²SCAN, and PET-OMat and MACE-MPA-0, which learned PBE. The first that suits it gives the values. None has dispersion or tells magnetic orders apart. For nine in ten dense, nonmagnetic crystals, volume was within 1% of r²SCAN's, and energy above competing phases within 25 meV per atom. ASE relaxes each structure, and our own scripts compare their energies. A gas is taken as a solid, with a fixed correction to r²SCAN's gas in the potentials that learned that functional.", "caveats": ["This crystal's bonds form no network in three dimensions. If its parts are held together only weakly, the volume can be far off, since the energy then changes little with the gaps between them and no potential has dispersion.", "PET-OMat learned PBE, so this tool's usual accuracy against r²SCAN doesn't hold here. In our tests its volumes were typically 2% larger than r²SCAN's, and its formation energies up to 0.3 eV per atom higher, though most of that cancelled in the energy above competing phases.", "Our PAW files hold the 4f electrons of Er in the core, as those of a trivalent ion, so its 4f moments and levels are left out unless a method treats that shell by name."]}, "notes": ["potential | learned from | space group | volume (Å³ per atom) | formation energy (eV per atom) | height above the lowest mixture (meV per atom) | height above the formula's lowest other listed structure (meV per atom)", "PET-MAD is left out, since it didn't learn Er soundly. PET-OMATPES is left out, since it learned Er with 4f in the valence, where our DFT holds it in the core.", "Fixed settings of the potentials' relaxations of a crystal and its competing phases, unless a run says otherwise: BFGS moves the atoms and the cell together, in steps of up to 0.15 Å, until the forces are under 0.003 eV/Å or ten energies in a row lie within 0.04 meV per atom. It stops after 300 steps, or fewer in a cell of over 20 atoms, and has then settled only if its energy moved by under 2 meV per atom in the last fifth of those steps."], "structure": {"cell": {"a": 6.743, "b": 11.64, "c": 6.32, "beta": 110.66}, "sites": [["Er", "4g", 0, 0.1663, 0], ["Cl", "4i", 0.2205, 0, 0.2508], ["Cl", "8j", 0.2414, 0.1779, 0.7561]], "relaxed_in": "r²SCAN+rVV10", "starting_structure": "a measured one from the Crystallography Open Database"}, "values": {"volume_in_a_learned_potential_at_its_own_relaxed_structure_in_Å³_per_atom": 35.28, "formation_energy_in_a_learned_potential_at_its_own_relaxed_structures_in_eV_per_atom": -2.29, "energy_above_competing_phases_in_a_learned_potential_at_its_own_relaxed_structures_in_meV_per_atom": -919}, "notes_on_the_results": {"notes": ["Learned potentials relaxed the crystal again, with its symmetry kept, so the structure and all values here come from their relaxations and not from DFT's. They give no moments and no gap. This is PET-OMat's structure.", "Relaxed ErCl₃: space group C2/m, 8 atoms in the primitive cell, 35.28 Å³ per atom, 3.22 g/cm³", "{\"group\": \"C2/m\", \"cell\": {\"a\": 6.905, \"b\": 11.911, \"c\": 7.23, \"beta\": 108.32}, \"sites\": [[\"Er\", \"4g\", 0, 0.167, 0], [\"Cl\", \"4i\", 0.1981, 0, 0.2161], [\"Cl\", \"8j\", 0.2411, 0.1867, 0.783]]}", "Neighbours: Er has 6 Cl at 2.63 Å [ErCl₆ octahedron, angles 82 to 97°]. Cl1 has 2 Er at 2.63 Å (98° apart). Cl2 has 2 Er at 2.63 Å (98° apart). The shortest Er–Er distance is 3.98 Å.", "The strongest bonds, judged by their lengths, form layers, and the shortest contact between those is Cl–Cl at 4.39 Å.", "PET-OMat | PBE | C2/m | 35.28 | −2.290 | −919 | −28", "MACE-MPA-0 | PBE | C2/m | 35.12 | −2.299 | −914 | −28", "Each potential's energies are on its own scale. It relaxed the elements too, and the listed phases that were likeliest to compete: one compound of another formula and 2 other structures of this formula. In PET-OMat the energy above these competing phases is −919 meV per atom, which is the height above the mixture.", "In each potential, the lowest mixture is 75% ErCl₂ (from the Materials Project, space group P4_2/mnm) and 25% elemental Cl (based on a solid in space group Cmce), by atoms. In each potential, the formula's lowest other listed structure is ErCl₃ (structure by analogy, space group P4_2/mnm).", "PET-OMat learned PBE, so this tool's usual accuracy against r²SCAN doesn't hold here. In our tests its volumes were typically 2% larger than r²SCAN's, and its formation energies up to 0.3 eV per atom higher, though most of that cancelled in the energy above competing phases. This crystal's bonds form no network in three dimensions. If its parts are held together only weakly, the volume can be far off, since the energy then changes little with the gaps between them and no potential has dispersion.", "Relaxing the crystal took 30 steps in PET-OMat and 28 steps in MACE-MPA-0."]}, "run_times": {"this_calculation": ["The learned potentials MACE-MPA-0 and PET-OMat, relaxation in each, 8 runs: from 9 s (2 atoms) to 18 s (8 atoms) on 4 vCPUs, summing to 2.0 min.", "The learned potentials MACE-MPA-0, PET-MAD, PET-OMat and PET-OMATPES, relaxation in each (4 atoms): 31 s on 4 vCPUs (AMD EPYC).", "Together these used 9.9 vCPU-minutes."]}}